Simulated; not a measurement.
{"formula": "MgV3O7", "space_group": "Pnma", "property": "surface energy and band edges", "of": {"face": "(2 0 1)", "termination": "O (out of VO), with O at 0.51 Å, half a plane of Mg at 0.77 Å, 2 O at 0.93 Å, VO2 at 1.23 Å, Mg at 1.43 Å, V (out of VO) at 1.60 Å and 2 O at 1.85 Å beneath it as cut"}, "method": {"name": "r²SCAN+U (U = 1 eV on V) on a slab", "program": "dft"}, "notes": ["The cut isn't flat, but goes round some atoms.", "The cut breaks 6.9 Mg–O (2.14 to 2.49 Å) and 5.5 V–O (1.93 to 1.96 Å) bonds per nm², for the two new faces together.", "The slab is bare and stoichiometric. A learned potential (PET-OMat) chose its cut and starting positions, from which r²SCAN+U relaxed it, with its middle held.", "The remaining notes are on the crystal's structure and ground state.", "r²SCAN+U can choose the wrong magnetic order, or give one to a crystal that really has none.", "A U can give moments to a compound with one d electron that really has none, as it does the metal SrVO₃, and VO₂, whose ions really pair."], "caution": "Some of these results are doubtful; see the notes after them.", "structure": {"cell": {"a": 9.985, "b": 10.062, "c": 5.241}, "sites": [["Mg", "4c", 0.0822, 0.25, 0.1583], ["V", "4c", 0.2869, 0.25, 0.7026], ["V", "8d", 0.1813, 0.5265, 0.7124], ["O", "4c", 0.4492, 0.25, 0.68], ["O", "8d", 0.0329, 0.5923, 0.7267], ["O", "8d", 0.2144, 0.121, 0.9522], ["O", "8d", 0.2158, 0.1188, 0.4698]], "relaxed_in": "r²SCAN+U (U = 1 eV on V)", "starting_structure": "a calculated one from the Alexandria database", "slab": {"atoms": 220, "thickness_A": 18.1, "surface_cell": {"a": 10.06, "b": 14.48, "gamma": 90.0}}}, "values": {"surface_energy_J_per_m2": null, "ionisation_energy_eV": null, "electron_affinity_eV": null}, "ground_state": {"method": "r²SCAN+U", "program": "dft", "energy_above_hull_meV_per_atom": 30, "magnetic_order": "antiferromagnetic", "kind_of_order_is_decided_in_this_method": false}, "notes_on_the_results": {"notes": ["More than 3.5 Å below the face, neighbouring atoms move 0.7 Å against each other as the slab relaxes, so it may no longer be a piece of this crystal. So its figures are unreliable, and none is given as a value.", "In the slab's middle, the orbitals that have a U started from the crystal's own filling. Near its faces they went on from a thinner slab's, which had started from that too. The free atoms were slightly shaken. Some or all of the outer V ions ended in another filling than the crystal's. The outer ions' other fillings weren't searched, and one may lie lower.", "The remaining notes are on the crystal's structure and ground state.", "The magnetic order is undecided, since the lowest states are too close to rank with confidence."], "on_the_method": {"known_error": "None applies, since it gives no value."}}, "run_times": {"this_property": ["The learned potential PET-OMat, first guess at the structure, which DFT may not use (44 atoms): 12 s on 4 vCPUs (AMD EPYC).", "The learned potential PET-OMat, screening and relaxations of candidate slabs, 5 runs: from 12 s (at most 96 atoms) to 19 min (at most 200 atoms, 9 faces) on 16 vCPUs, summing to 39 min.", "r²SCAN+U relaxation in a fixed cell, 9 runs (spin-polarised): from 62 s (44 atoms, 24 k-points, 6 steps) to 16 min (220 atoms, 4 k-points, cell with vacuum, 7 steps) on 16 vCPUs (AMD EPYC), summing to 48 min.", "r²SCAN+U single point, 11 runs (spin-polarised): from 22 s (44 atoms, 24 k-points) to 5.7 min (220 atoms, 4 k-points, cell with vacuum) on 16 vCPUs (AMD EPYC), summing to 20 min.", "r²SCAN+U single point with band energies, 4 runs (spin-polarised): from 26 s (44 atoms, 16 k-points, bands at 1 k-point) to 19 min (220 atoms, 4 k-points, bands at 14 k-points, cell with vacuum) on 16 vCPUs (AMD EPYC), summing to 35 min.", "HSE06 single point with band energies (44 atoms, 16 k-points, bands at 4 k-points, spin-polarised): 1.8 min on 32 vCPUs (AMD EPYC).", "HSE06 single point, 2 runs (88 atoms, spin-polarised, cell with vacuum): 45 min (3 k-points) and 91 min (6 k-points) on 32 vCPUs (AMD EPYC).", "Together these used 112 vCPU-hours.", "These runs were for 3 cuts of its faces together."]}}